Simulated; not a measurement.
{"formula": "PdPt6Ag", "space_group": "Amm2", "property": "Bader charges", "method": {"name": "r²SCAN, with Bader's analysis of the density", "program": "our DFT code", "known_error": "In our tests on over 100 crystals, our DFT code's and VASP's mean charges of an element differed by 0.01 e in the median, and by about 0.3 e at most, in perchlorates, where our DFT code's match a calculation with all the electrons."}, "notes": ["A Bader charge is not an oxidation state: in a salt it's usually smaller, and in an alloy it also counts how the atoms share the space.", "Our own script averages the atoms' charges, and gives any maximum of the density on a bond between two like atoms of a non-metal or metalloid to those atoms.", "Electrons between the atoms, as in an electride, count as an atom's unless the density has a maximum there.", "The values leave out spin–orbit coupling."], "values": {"mean_charges_e": {"Pd": 0.13, "Pt": -0.07, "Ag": 0.31}, "mean_basin_volumes_Å3": {"Pd": 14.2, "Pt": 16.0, "Ag": 13.6}}, "structure": {"cell": {"a": 4.674, "b": 5.529, "c": 9.592}, "sites": [["Pd", "2a", 0, 0, 0], ["Pt", "2a", 0, 0, 0.5002], ["Pt", "2b", 0.5, 0, 0.3416], ["Pt", "4d", 0, 0.2436, 0.2476], ["Pt", "4e", 0.5, 0.2449, 0.5927], ["Ag", "2b", 0.5, 0, 0.8442]], "relaxed_in": "r²SCAN", "starting_structure": "a calculated one from the Alexandria database"}, "ground_state": {"method": "r²SCAN", "program": "our DFT code", "energy_above_hull_meV_per_atom": 69, "magnetic_order": "none"}, "run_times": {"this_property": ["Our DFT code, r²SCAN single point with Bader charges (8 atoms, 768 k-points): 45 s on 4 vCPUs (AMD EPYC)."]}}